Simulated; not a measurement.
{"subject": "A step of wet etching: the Si–N bond of Si(NHSiH₃)₂F–NHSiH₃, attacked in water by water, helped by H₂PO₄⁻, with 3 further water molecules", "context": "The cluster is a free molecule that stands for one site of silicon nitride, with no lattice to hold it. The etchant is met in phosphate buffers. Clusters and etchants are crossed systematically, so this needn't be a workable etch, and one step's rate isn't a film's etch rate.", "cluster_smiles": "F[Si:1](N[SiH3])(N[SiH3])[NH:2][SiH3]", "etchant_smiles": "[OH2:3].[O-]P(O)(O)=O", "numbered_atoms": "1 is the centre, 2 leaves it, and 3 or an atom like it attacks. Protons on N, O, S and halogens are free to move, so the names are of the starting forms.", "total_charge": -1, "method": {"search": "A learned potential (OrbMol-v2), with a correction for the solvent that we fitted to DFT, searched at random for the complexes, intermediates and saddles, with protons passing directly or by way of the other molecules. It kept only paths on which the named etchant breaks the named bond, though a water may bind the centre too, and which leave the cluster's other bonds whole. So an attack by another of the molecules, on another bond or on a capping group may be faster. Most of that search ran on a quicker network that we taught to copy the potential, which then refined the lowest. All structures are closed shells, so no path by way of radicals, or of the solid's own electrons and holes, was searched.", "structures_and_vibrations": "B3LYP-D4 in PySCF, in a C-PCM continuum of water with SMD's radii (but at least 2 Å for metals), then converged the lowest candidates, followed each saddle downhill to both its ends by relaxations in short steps, and gave the vibrations, by differences of its forces. Its basis is def2-SVP on H to F, and def2-TZVP on heavier atoms without the main groups' f functions, with diffuse functions on N, chalcogens and halogens. Every structure, vibration and energy here is from DFT or beyond. ", "energies": "Final energies are single points by PySCF, in the def2-TZVPD basis with density fitting, in SMD's continuum of water at 25 °C, with SMD18's radii for Br and I and at least 2 Å for each metal. Elements past Kr have def2's scalar-relativistic core potentials, and there is no other relativity, no spin–orbit coupling and no counterpoise correction. The second continuum is C-PCM, with 1.2 times the van der Waals radii (1.32 Å for H, and at least 2.4 Å for metals) and no surface tensions. The values in a vacuum are on the same structures. There most ions with two or more negative charges don't bind their last electrons, which only the basis holds in. CCSD(T) is a composite estimate of its basis limit in a vacuum, with ωB97M-V's solvation energy added: Hartree–Fock in quadruple zeta, MP2's correlation extrapolated from triple and quadruple zeta (both by PySCF), and Psi4's DLPNO-CCSD(T) less its local MP2 in triple zeta, with its normal cut-offs, but for a tight one on pairs and looser ones on triples. The bases are jun-cc-pV(n+d)Z for H, B to F and Al to Cl, cc-pwCVnZ for the d block, and aug-cc-pwCVnZ less its highest diffuse shell for the heavier p block, with core potentials from Cu on. The d block's outer cores and the heavier p block's d shells are correlated, and other cores are frozen. On 14 small reactions of ours, the local approximation was 0.014 eV (0.6% of their mean size) from canonical CCSD(T) on average, and at most 0.04 eV (3%), and bound every complex a little too weakly. ωB97M-V was repeated in def2-QZVPPD, as a check of the basis. Psi4 repeated ωB97M-V as a second code, with PCMSolver's IEF-PCM on the same spheres, in the median of five tilings. It began from PySCF's orbitals in a small basis, and took from PySCF SMD's surface tensions and any core potentials' integrals.", "charges_and_bond_orders": "Charges, Wiberg's bond orders (both in intrinsic atomic orbitals) and frontier levels are ωB97M-V's in SMD. Atoms are numbered by their lines in that point's own structure, and angles are in degrees.", "free_energies": "A free energy adds to each method's energy the zero-point and thermal terms of a rigid rotor and harmonic oscillator, with Grimme's free-rotor entropy for soft modes, at 1 mol/L. Each state is the lowest arrangement that was found for it, with no symmetry number or entropy of conformers, so values are for one bond. Changes of conformer and of hydrogen bonds, the moves of protons away from an intermediate's centre or within the reactants' and products' complexes, and a metal's uptake of water are all taken to be fast.", "barriers_and_rates": "The barrier is the largest rise in free energy along the path, from the separate reactants, their complex, or any intermediate that is reached before that rise's top. B3LYP-D4, with estimated thermal terms, judges which minima off the path are so reached. But where such a minimum seemed deep enough to raise the barrier, and its way in lay within about 30 kJ/mol of that top, ωB97M-V at 25 °C settles it for all methods. Every method's barrier is along the path that is lowest by ωB97M-V, which needn't be its own lowest. Rates are Eyring's, with no tunnelling or recrossing. The continuum is that of pure water at 25 °C at every temperature, which is a rough stand-in for a hot or concentrated bath, and its own entropy is counted in the energy. Bringing molecules together costs a gas's entropy here, so a barrier from the separate reactants probably grows too fast with temperature, by roughly 15 kJ/mol in 100 K, and these rates give no reliable activation energy."}, "known_errors": "These calculations missed their check against measurements, in every method. On 31 measured rates of molecules in water, ωB97M-V's barriers are 13 kJ/mol (17%) off on average, which is over a hundredfold in rate. It orders 49 of 53 clearly different pairs of molecules' rates rightly, but its differences are about as far off as the measured ones are large. Against 19 etch rates of Si, Ge and their compounds, each taken as one site's barrier, it's 27 kJ/mol (30%) off, and orders only 16 of 21 clear pairs rightly, so it doesn't predict selectivities. Its 22 activation energies are 30 kJ/mol (51%) too low on average. No molecule tested an oxidation, fluoride's attack on Si, or any bond of Si or Ge but Si–O, and nothing tested HfO₂, ZrO₂, a low-k film or any III–V compound but AlN. For Si–N bonds, ωB97M-V's barriers are 38 kJ/mol (40%) too low on average against six etch rates of silicon nitride, and they wrongly make it faster than silica in dilute HF. Water's own path also runs in such a bath, so a barrier above water's doesn't mean that this etchant slows the step. In our own tests, three new searches in place of the one, with an earlier and less thorough way of following them up, moved 102 barriers by 4 kJ/mol (6%) on average, 13 of them by over 10, and by at most 26. Converging and vibrating the structures again in a triple-zeta basis on every atom moved 21 smaller cases' barriers by 1.2 kJ/mol (1.4%) on average, and by at most 4. The forces leave out the grid's response. Adding it, on a finer grid, moved 34 structures' free energies by 0.3 kJ/mol on average (0.4% of a typical barrier), and by at most 3.", "separate_reactants": {"about": "The zero of every level is the cluster alone at 1 mol/L, and the etchant together with its waters at 1 mol/L, each in the continuum.", "cluster": {"centre": "Si2", "centre's_charge": 1.86, "centre's_neighbours": [{"atoms": "Si2–N7", "group": "NH(Si), which leaves", "length_ang": 1.703, "bond_order": 0.79, "charge": -1.2, "hydrogen_bonds_accepted": 0}, {"atoms": "Si2–F1", "group": "F", "length_ang": 1.627, "bond_order": 0.61, "charge": -0.59, "hydrogen_bonds_accepted": 0, "angle_from_the_leaving_atom": 109}, {"atoms": "Si2–N3", "group": "NH(Si)", "length_ang": 1.703, "bond_order": 0.79, "charge": -1.2, "hydrogen_bonds_accepted": 0, "angle_from_the_leaving_atom": 111}, {"atoms": "Si2–N5", "group": "NH(Si)", "length_ang": 1.704, "bond_order": 0.79, "charge": -1.2, "hydrogen_bonds_accepted": 0, "angle_from_the_leaving_atom": 110}], "highest_filled_eV": -10.02, "lowest_empty_eV": 0.86}, "etchant_with_its_waters": {"molecules": "H₂PO₄⁻ + 4 H₂O", "highest_filled_eV": -10.223}}, "mechanism": "associative: the centre takes a new group, and the bond breaks afterwards", "lowest_path_found": [{"point": "the reactants' complex", "molecules": "Si₄H₁₂N₃F + H₂PO₄⁻ + 4 H₂O", "free_energy_at_25_C_kJ_per_mol": {"ωB97M-V": 26.4, "PBE0-D3(BJ)": 24.1, "r²SCAN-D4": 23.6, "LC-ωPBE-D3(BJ)": 27.1, "ωB97M-V in C-PCM": 28.4}, "energy_without_thermal_terms_by_ωB97M-V_kJ_per_mol": -25.8, "centre": "Si2", "centre's_charge": 1.84, "centre's_neighbours": [{"atoms": "Si2–N7", "group": "NH(Si), which leaves", "length_ang": 1.7, "bond_order": 0.79, "charge": -1.21, "hydrogen_bonds_accepted": 0}, {"atoms": "Si2–F1", "group": "F", "length_ang": 1.635, "bond_order": 0.59, "charge": -0.59, "hydrogen_bonds_accepted": 0, "angle_from_the_leaving_atom": 103}, {"atoms": "Si2–N3", "group": "NH(Si)", "length_ang": 1.716, "bond_order": 0.77, "charge": -1.2, "hydrogen_bonds_accepted": 1, "angle_from_the_leaving_atom": 118}, {"atoms": "Si2–N5", "group": "NH(Si)", "length_ang": 1.699, "bond_order": 0.82, "charge": -1.19, "hydrogen_bonds_accepted": 0, "angle_from_the_leaving_atom": 109}]}, {"point": "saddle 1", "what": "Between the two ends of its descents, Si2–O15 forms.", "unstable_mode_per_cm": "33i", "that_mode_mostly_changes": ["Si2–O15"], "free_energy_at_25_C_kJ_per_mol": {"ωB97M-V": 42.5, "PBE0-D3(BJ)": 43.4, "r²SCAN-D4": 40.0, "LC-ωPBE-D3(BJ)": 43.1, "ωB97M-V in C-PCM": 52.8}, "energy_without_thermal_terms_by_ωB97M-V_kJ_per_mol": -14.4, "centre": "Si2", "centre's_charge": 1.84, "centre's_neighbours": [{"atoms": "Si2–N7", "group": "NH(Si), which leaves", "length_ang": 1.703, "bond_order": 0.8, "charge": -1.19, "hydrogen_bonds_accepted": 0}, {"atoms": "Si2–F1", "group": "F", "length_ang": 1.638, "bond_order": 0.58, "charge": -0.58, "hydrogen_bonds_accepted": 0, "angle_from_the_leaving_atom": 105}, {"atoms": "Si2–N3", "group": "NH(Si)", "length_ang": 1.705, "bond_order": 0.79, "charge": -1.19, "hydrogen_bonds_accepted": 0, "angle_from_the_leaving_atom": 115}, {"atoms": "Si2–N5", "group": "NH(Si)", "length_ang": 1.738, "bond_order": 0.71, "charge": -1.16, "hydrogen_bonds_accepted": 1, "angle_from_the_leaving_atom": 115}, {"atoms": "Si2–O15", "group": "OH₂", "length_ang": 2.875, "bond_order": 0.07, "charge": -0.82, "hydrogen_bonds_accepted": 0, "angle_from_the_leaving_atom": 76}]}, {"point": "intermediate 1", "what": "an adduct", "molecules": "Si₄H₁₄N₃OF + H₂PO₄⁻ + 3 H₂O", "free_energy_at_25_C_kJ_per_mol": {"ωB97M-V": 37.2, "PBE0-D3(BJ)": 33.5, "r²SCAN-D4": 28.8, "LC-ωPBE-D3(BJ)": 32.3, "ωB97M-V in C-PCM": 44.8}, "energy_without_thermal_terms_by_ωB97M-V_kJ_per_mol": -41.2, "centre": "Si2", "centre's_charge": 1.76, "centre's_neighbours": [{"atoms": "Si2–N7", "group": "NH(Si), which leaves", "length_ang": 1.756, "bond_order": 0.73, "charge": -1.15, "hydrogen_bonds_accepted": 1}, {"atoms": "Si2–F1", "group": "F", "length_ang": 1.731, "bond_order": 0.45, "charge": -0.61, "hydrogen_bonds_accepted": 0, "angle_from_the_leaving_atom": 91}, {"atoms": "Si2–N3", "group": "NH(Si)", "length_ang": 1.744, "bond_order": 0.74, "charge": -1.16, "hydrogen_bonds_accepted": 1, "angle_from_the_leaving_atom": 121}, {"atoms": "Si2–N5", "group": "NH(Si)", "length_ang": 1.758, "bond_order": 0.72, "charge": -1.15, "hydrogen_bonds_accepted": 1, "angle_from_the_leaving_atom": 120}, {"atoms": "Si2–O15", "group": "OH₂", "length_ang": 1.91, "bond_order": 0.41, "charge": -0.72, "hydrogen_bonds_accepted": 0, "angle_from_the_leaving_atom": 88}]}, {"point": "saddle 2", "what": "Between the two ends of its descents, H34 moves from O15 to O10.", "unstable_mode_per_cm": "127i", "that_mode_mostly_changes": ["O15–H34", "O10–H34"], "free_energy_at_25_C_kJ_per_mol": {"ωB97M-V": 45.0, "PBE0-D3(BJ)": 38.9, "r²SCAN-D4": 32.4, "LC-ωPBE-D3(BJ)": 38.8, "ωB97M-V in C-PCM": 47.3}, "energy_without_thermal_terms_by_ωB97M-V_kJ_per_mol": -23.3, "centre": "Si2", "centre's_charge": 1.76, "centre's_neighbours": [{"atoms": "Si2–N7", "group": "NH(Si), which leaves", "length_ang": 1.77, "bond_order": 0.71, "charge": -1.14, "hydrogen_bonds_accepted": 1}, {"atoms": "Si2–F1", "group": "F", "length_ang": 1.777, "bond_order": 0.41, "charge": -0.61, "hydrogen_bonds_accepted": 0, "angle_from_the_leaving_atom": 87}, {"atoms": "Si2–N3", "group": "NH(Si)", "length_ang": 1.752, "bond_order": 0.73, "charge": -1.16, "hydrogen_bonds_accepted": 1, "angle_from_the_leaving_atom": 123}, {"atoms": "Si2–N5", "group": "NH(Si)", "length_ang": 1.78, "bond_order": 0.68, "charge": -1.14, "hydrogen_bonds_accepted": 1, "angle_from_the_leaving_atom": 119}, {"atoms": "Si2–O15", "group": "OH", "length_ang": 1.789, "bond_order": 0.54, "charge": -0.85, "hydrogen_bonds_accepted": 1, "angle_from_the_leaving_atom": 90}], "other_changing_bonds": [{"atoms": "O10–H34", "length_ang": 1.102, "bond_order": 0.54}, {"atoms": "O15–H34", "length_ang": 1.354, "bond_order": 0.3}]}, {"point": "intermediate 2", "what": "an adduct", "molecules": "Si₄H₁₃N₃OF⁻ + H₃PO₄ + 3 H₂O", "free_energy_at_25_C_kJ_per_mol": {"ωB97M-V": 40.2, "PBE0-D3(BJ)": 38.0, "r²SCAN-D4": 30.4, "LC-ωPBE-D3(BJ)": 35.7, "ωB97M-V in C-PCM": 41.1}, "energy_without_thermal_terms_by_ωB97M-V_kJ_per_mol": -29.0, "centre": "Si2", "centre's_charge": 1.76, "centre's_neighbours": [{"atoms": "Si2–N7", "group": "NH(Si), which leaves", "length_ang": 1.78, "bond_order": 0.67, "charge": -1.14, "hydrogen_bonds_accepted": 1}, {"atoms": "Si2–F1", "group": "F", "length_ang": 1.773, "bond_order": 0.41, "charge": -0.62, "hydrogen_bonds_accepted": 0, "angle_from_the_leaving_atom": 88}, {"atoms": "Si2–N3", "group": "NH(Si)", "length_ang": 1.737, "bond_order": 0.76, "charge": -1.17, "hydrogen_bonds_accepted": 0, "angle_from_the_leaving_atom": 121}, {"atoms": "Si2–N5", "group": "NH(Si)", "length_ang": 1.753, "bond_order": 0.71, "charge": -1.15, "hydrogen_bonds_accepted": 1, "angle_from_the_leaving_atom": 117}, {"atoms": "Si2–O15", "group": "OH", "length_ang": 1.813, "bond_order": 0.51, "charge": -0.83, "hydrogen_bonds_accepted": 2, "angle_from_the_leaving_atom": 92}]}, {"point": "saddle 3", "what": "Between the two ends of its descents, H33 moves from O13 to N5.", "unstable_mode_per_cm": "581i", "that_mode_mostly_changes": ["N5–H33", "O13–H33"], "free_energy_at_25_C_kJ_per_mol": {"ωB97M-V": 47.2, "PBE0-D3(BJ)": 39.4, "r²SCAN-D4": 32.4, "LC-ωPBE-D3(BJ)": 39.9, "ωB97M-V in C-PCM": 50.4}, "energy_without_thermal_terms_by_ωB97M-V_kJ_per_mol": -19.2, "centre": "Si2", "centre's_charge": 1.76, "centre's_neighbours": [{"atoms": "Si2–N7", "group": "NH(Si), which leaves", "length_ang": 1.765, "bond_order": 0.72, "charge": -1.14, "hydrogen_bonds_accepted": 1}, {"atoms": "Si2–F1", "group": "F", "length_ang": 1.784, "bond_order": 0.4, "charge": -0.61, "hydrogen_bonds_accepted": 0, "angle_from_the_leaving_atom": 87}, {"atoms": "Si2–N3", "group": "NH(Si)", "length_ang": 1.75, "bond_order": 0.74, "charge": -1.16, "hydrogen_bonds_accepted": 1, "angle_from_the_leaving_atom": 125}, {"atoms": "Si2–N5", "group": "NH(Si)", "length_ang": 1.809, "bond_order": 0.63, "charge": -1.08, "hydrogen_bonds_accepted": 1, "angle_from_the_leaving_atom": 118}, {"atoms": "Si2–O15", "group": "OH", "length_ang": 1.763, "bond_order": 0.57, "charge": -0.88, "hydrogen_bonds_accepted": 1, "angle_from_the_leaving_atom": 90}], "other_changing_bonds": [{"atoms": "N5–H33", "length_ang": 1.41, "bond_order": 0.32}, {"atoms": "O13–H33", "length_ang": 1.13, "bond_order": 0.52}]}, {"point": "intermediate 3", "what": "an adduct", "molecules": "Si₄H₁₄N₃OF + H₂PO₄⁻ + 3 H₂O", "free_energy_at_25_C_kJ_per_mol": {"ωB97M-V": 5.9, "PBE0-D3(BJ)": 7.1, "r²SCAN-D4": 1.5, "LC-ωPBE-D3(BJ)": 2.9, "ωB97M-V in C-PCM": 12.1}, "energy_without_thermal_terms_by_ωB97M-V_kJ_per_mol": -66.5, "note": "It's the same molecule as intermediate 4, but for its conformer and any protons away from the centre, with a like group named as the one that leaves. So no saddle need be crossed between them.", "centre": "Si2", "centre's_charge": 1.79, "centre's_neighbours": [{"atoms": "Si2–N7", "group": "NH(Si), which leaves", "length_ang": 1.756, "bond_order": 0.7, "charge": -1.16, "hydrogen_bonds_accepted": 1}, {"atoms": "Si2–F1", "group": "F", "length_ang": 1.73, "bond_order": 0.47, "charge": -0.62, "hydrogen_bonds_accepted": 0, "angle_from_the_leaving_atom": 91}, {"atoms": "Si2–N3", "group": "NH₂(Si)", "length_ang": 1.987, "bond_order": 0.43, "charge": -0.94, "hydrogen_bonds_accepted": 0, "angle_from_the_leaving_atom": 90}, {"atoms": "Si2–N5", "group": "NH(Si)", "length_ang": 1.729, "bond_order": 0.77, "charge": -1.18, "hydrogen_bonds_accepted": 0, "angle_from_the_leaving_atom": 121}, {"atoms": "Si2–O15", "group": "OH", "length_ang": 1.687, "bond_order": 0.68, "charge": -0.88, "hydrogen_bonds_accepted": 1, "angle_from_the_leaving_atom": 118}], "imaginary_modes_counted_as_real_per_cm": ["13i"]}, {"point": "intermediate 4", "what": "an adduct", "molecules": "Si₄H₁₄N₃OF + H₂PO₄⁻ + 3 H₂O", "free_energy_at_25_C_kJ_per_mol": {"ωB97M-V": 10.2, "PBE0-D3(BJ)": 12.0, "r²SCAN-D4": 6.6, "LC-ωPBE-D3(BJ)": 7.5, "ωB97M-V in C-PCM": 14.9}, "energy_without_thermal_terms_by_ωB97M-V_kJ_per_mol": -66.6, "note": "It's the same molecule as intermediate 3, but for its conformer and any protons away from the centre, with a like group named as the one that leaves. So no saddle need be crossed between them.", "centre": "Si2", "centre's_charge": 1.79, "centre's_neighbours": [{"atoms": "Si2–N7", "group": "NH₂(Si), which leaves", "length_ang": 1.99, "bond_order": 0.43, "charge": -0.94, "hydrogen_bonds_accepted": 0}, {"atoms": "Si2–F1", "group": "F", "length_ang": 1.725, "bond_order": 0.47, "charge": -0.62, "hydrogen_bonds_accepted": 0, "angle_from_the_leaving_atom": 176}, {"atoms": "Si2–N3", "group": "NH(Si)", "length_ang": 1.726, "bond_order": 0.78, "charge": -1.17, "hydrogen_bonds_accepted": 0, "angle_from_the_leaving_atom": 92}, {"atoms": "Si2–N5", "group": "NH(Si)", "length_ang": 1.755, "bond_order": 0.71, "charge": -1.16, "hydrogen_bonds_accepted": 1, "angle_from_the_leaving_atom": 91}, {"atoms": "Si2–O9", "group": "OH", "length_ang": 1.696, "bond_order": 0.66, "charge": -0.86, "hydrogen_bonds_accepted": 1, "angle_from_the_leaving_atom": 85}]}, {"point": "saddle 4", "what": "Between the two ends of its descents, Si2–N7 breaks.", "unstable_mode_per_cm": "80i", "that_mode_mostly_changes": ["Si2–N7"], "free_energy_at_25_C_kJ_per_mol": {"ωB97M-V": 15.6, "PBE0-D3(BJ)": 20.4, "r²SCAN-D4": 11.8, "LC-ωPBE-D3(BJ)": 18.8, "ωB97M-V in C-PCM": 17.4}, "energy_without_thermal_terms_by_ωB97M-V_kJ_per_mol": -48.5, "centre": "Si2", "centre's_charge": 1.85, "centre's_neighbours": [{"atoms": "Si2–N7", "group": "NH₂(Si), which leaves", "length_ang": 2.646, "bond_order": 0.14, "charge": -0.99, "hydrogen_bonds_accepted": 0}, {"atoms": "Si2–F1", "group": "F", "length_ang": 1.654, "bond_order": 0.55, "charge": -0.6, "hydrogen_bonds_accepted": 0, "angle_from_the_leaving_atom": 178}, {"atoms": "Si2–N3", "group": "NH(Si)", "length_ang": 1.709, "bond_order": 0.79, "charge": -1.18, "hydrogen_bonds_accepted": 0, "angle_from_the_leaving_atom": 82}, {"atoms": "Si2–N5", "group": "NH(Si)", "length_ang": 1.731, "bond_order": 0.75, "charge": -1.16, "hydrogen_bonds_accepted": 1, "angle_from_the_leaving_atom": 81}, {"atoms": "Si2–O9", "group": "OH", "length_ang": 1.639, "bond_order": 0.76, "charge": -0.88, "hydrogen_bonds_accepted": 1, "angle_from_the_leaving_atom": 81}]}, {"point": "the products' complex", "molecules": "Si₃H₈N₂OF⁻ + H₂PO₄⁻ + SiH₆N⁺ + 3 H₂O", "free_energy_at_25_C_kJ_per_mol": {"ωB97M-V": 5.8, "PBE0-D3(BJ)": -0.4, "r²SCAN-D4": -8.3, "LC-ωPBE-D3(BJ)": 3.4, "ωB97M-V in C-PCM": 13.5}, "energy_without_thermal_terms_by_ωB97M-V_kJ_per_mol": -57.8, "centre": "Si2", "centre's_charge": 1.85, "centre's_neighbours": [{"atoms": "Si2–N7", "group": "NH₃(Si), which leaves", "length_ang": 4.102, "bond_order": 0, "charge": -0.8, "hydrogen_bonds_accepted": 0}, {"atoms": "Si2–F1", "group": "F", "length_ang": 1.636, "bond_order": 0.59, "charge": -0.6, "hydrogen_bonds_accepted": 0}, {"atoms": "Si2–N3", "group": "NH(Si)", "length_ang": 1.716, "bond_order": 0.76, "charge": -1.2, "hydrogen_bonds_accepted": 0}, {"atoms": "Si2–N5", "group": "NH(Si)", "length_ang": 1.731, "bond_order": 0.73, "charge": -1.2, "hydrogen_bonds_accepted": 1}, {"atoms": "Si2–O9", "group": "O", "length_ang": 1.59, "bond_order": 0.91, "charge": -1.03, "hydrogen_bonds_accepted": 3}]}], "barrier": {"at_25_C_kJ_per_mol": {"ωB97M-V": 47.2, "PBE0-D3(BJ)": 43.4, "r²SCAN-D4": 40.0, "LC-ωPBE-D3(BJ)": 43.1, "ωB97M-V in C-PCM": 52.8}, "range_over_the_methods_kJ_per_mol": 12.8, "that_range_as_percent_of_ωB97M-V's_barrier": 27, "by_ωB97M-V_it_runs": "from the separate reactants to saddle 3", "its_parts_by_ωB97M-V_kJ_per_mol": {"energy_in_a_vacuum": -95.3, "the_continuum": 76.1, "zero_point_energy": 3.5, "thermal_enthalpy": -4.7, "minus_T_times_entropy": 67.5}, "the_same_rise_by_the_structures'_B3LYP-D4_kJ_per_mol": 48.7, "the_same_rise_in_repeats_kJ_per_mol": {"ωB97M-V/def2-QZVPPD": 53.2, "ωB97M-V by Psi4": 46.5}}, "rates": [{"celsius": 25, "barrier_by_ωB97M-V_kJ_per_mol": 47.2, "log10_of_the_rate_per_second_with_1_mol_per_L_of_etchant": {"ωB97M-V": 4.5, "PBE0-D3(BJ)": 5.2, "r²SCAN-D4": 5.8, "LC-ωPBE-D3(BJ)": 5.2, "ωB97M-V in C-PCM": 3.5}, "log10_of_the_dilute_rate_constant_from_the_separate_reactants_by_ωB97M-V_L_per_mol_s": 4.5}, {"celsius": 80, "barrier_by_ωB97M-V_kJ_per_mol": 59.6, "log10_of_the_rate_per_second_with_1_mol_per_L_of_etchant": {"ωB97M-V": 4.0, "PBE0-D3(BJ)": 4.9, "r²SCAN-D4": 5.5, "LC-ωPBE-D3(BJ)": 5.0, "ωB97M-V in C-PCM": 3.6}}, {"celsius": 160, "barrier_by_ωB97M-V_kJ_per_mol": 77.7, "log10_of_the_rate_per_second_with_1_mol_per_L_of_etchant": {"ωB97M-V": 3.6, "PBE0-D3(BJ)": 4.5, "r²SCAN-D4": 5.1, "LC-ωPBE-D3(BJ)": 4.5, "ωB97M-V in C-PCM": 3.2}}], "another_path": {"mechanism": "associative: the centre takes a new group, and the bond breaks afterwards", "points": ["the reactants' complex", "saddle 1", "intermediate 1", {"point": "saddle 5", "what": "Between the two ends of its descents, H33 moves from O13 to N5 and H34 moves from O15 to O10.", "unstable_mode_per_cm": "1007i", "that_mode_mostly_changes": ["N5–H33", "O13–H33"], "free_energy_at_25_C_kJ_per_mol": {"ωB97M-V": 52.0, "PBE0-D3(BJ)": 43.2, "r²SCAN-D4": 36.7, "LC-ωPBE-D3(BJ)": 44.3, "ωB97M-V in C-PCM": 57.2}, "energy_without_thermal_terms_by_ωB97M-V_kJ_per_mol": -8.4, "centre": "Si2", "centre's_charge": 1.78, "centre's_neighbours": [{"atoms": "Si2–N7", "group": "NH(Si), which leaves", "length_ang": 1.748, "bond_order": 0.74, "charge": -1.16, "hydrogen_bonds_accepted": 1}, {"atoms": "Si2–F1", "group": "F", "length_ang": 1.74, "bond_order": 0.44, "charge": -0.61, "hydrogen_bonds_accepted": 0, "angle_from_the_leaving_atom": 90}, {"atoms": "Si2–N3", "group": "NH(Si)", "length_ang": 1.722, "bond_order": 0.79, "charge": -1.17, "hydrogen_bonds_accepted": 0, "angle_from_the_leaving_atom": 126}, {"atoms": "Si2–N5", "group": "NH(Si)", "length_ang": 1.807, "bond_order": 0.62, "charge": -1.07, "hydrogen_bonds_accepted": 1, "angle_from_the_leaving_atom": 117}, {"atoms": "Si2–O15", "group": "OH₂", "length_ang": 1.872, "bond_order": 0.44, "charge": -0.74, "hydrogen_bonds_accepted": 0, "angle_from_the_leaving_atom": 89}], "other_changing_bonds": [{"atoms": "N5–H33", "length_ang": 1.306, "bond_order": 0.41}, {"atoms": "O10–H34", "length_ang": 1.481, "bond_order": 0.21}, {"atoms": "O13–H33", "length_ang": 1.208, "bond_order": 0.43}, {"atoms": "O15–H34", "length_ang": 1.041, "bond_order": 0.62}]}, "intermediate 3", "intermediate 4", "saddle 4", "the products' complex"], "barrier_at_25_C_kJ_per_mol": {"ωB97M-V": 52.0, "PBE0-D3(BJ)": 43.4, "r²SCAN-D4": 40.0, "LC-ωPBE-D3(BJ)": 44.3, "ωB97M-V in C-PCM": 57.2}}, "other_minima": [{"point": "intermediate 5", "what": "an adduct", "molecules": "Si₄H₁₅N₃OF⁺ + HPO₄²⁻ + 3 H₂O", "free_energy_at_25_C_kJ_per_mol": {"ωB97M-V": 54.8, "PBE0-D3(BJ)": 51.8, "r²SCAN-D4": 47.0, "LC-ωPBE-D3(BJ)": 47.8, "ωB97M-V in C-PCM": 65.8}, "energy_without_thermal_terms_by_ωB97M-V_kJ_per_mol": -13.6, "centre": "Si2", "centre's_charge": 1.79, "centre's_neighbours": [{"atoms": "Si2–N7", "group": "NH₂(Si), which leaves", "length_ang": 1.863, "bond_order": 0.53, "charge": -0.95, "hydrogen_bonds_accepted": 0}, {"atoms": "Si2–F1", "group": "F", "length_ang": 1.708, "bond_order": 0.49, "charge": -0.63, "hydrogen_bonds_accepted": 0, "angle_from_the_leaving_atom": 89}, {"atoms": "Si2–N3", "group": "NH(Si)", "length_ang": 1.718, "bond_order": 0.79, "charge": -1.17, "hydrogen_bonds_accepted": 0, "angle_from_the_leaving_atom": 114}, {"atoms": "Si2–N5", "group": "NH(Si)", "length_ang": 1.717, "bond_order": 0.81, "charge": -1.16, "hydrogen_bonds_accepted": 0, "angle_from_the_leaving_atom": 116}, {"atoms": "Si2–O15", "group": "OH₂", "length_ang": 1.892, "bond_order": 0.41, "charge": -0.73, "hydrogen_bonds_accepted": 0, "angle_from_the_leaving_atom": 87}]}], "net_reaction": {"about": "That bond's reaction with the neutral reagent, between separate molecules in the continuum with no explicit water, each at 1 mol/L but for water, which is pure. Against eight measured equilibria, ωB97M-V's net reactions are 28 kJ/mol (109%) too favourable for the four in which HF replaces a borate's OH, and 6 (47%) off on average for the rest.", "smiles": "F[Si](N[SiH3])(N[SiH3])N[SiH3] + O >> N[SiH3] + O[Si](F)(N[SiH3])N[SiH3]", "free_energy_at_25_C_kJ_per_mol": {"ωB97M-V": -34.7, "PBE0-D3(BJ)": -30.3, "r²SCAN-D4": -37.9, "LC-ωPBE-D3(BJ)": -27.7, "CCSD(T)": -34.3, "ωB97M-V in C-PCM": -39.2}, "energy_without_thermal_terms_by_ωB97M-V_kJ_per_mol": -17.3}, "other_saddles_or_held_points": {"about": "These are the structures' own B3LYP-D4 energies, with no thermal terms, above the reactants' complex. None is on the paths above.", "list": [{"between": ["intermediate 1", "an adduct"], "is_a_saddle": true, "energy_kJ_per_mol": 10.1, "changing_bonds_ang": ["N–H 1.29", "O–H 1.23"]}, {"between": ["intermediate 5", "intermediate 1"], "is_a_saddle": true, "energy_kJ_per_mol": 13.5, "changing_bonds_ang": ["N–H 1.24", "O–H 1.28"]}, {"between": ["intermediate 4", "intermediate 2"], "is_a_saddle": true, "energy_kJ_per_mol": 15.9, "changing_bonds_ang": ["N–H 1.36", "O–H 1.17"]}]}, "starts_in_the_search": 9791, "series": ["SiF–NHSiH₃, with F or NHSiH₃ on the centre, in which what changes is the number of NHSiH₃ groups on the centre", "Si(NHSiH₃)₂F–NHSiH₃ with each etchant"], "structures_ang": {"the separate cluster": ["F 2.335 0.497 1.567", "Si 1.005 0.212 0.675", "N 0.763 -1.472 0.594", "Si -0.725 -2.318 0.884", "N 1.253 0.856 -0.883", "Si 0.947 0.055 -2.392", "N -0.323 0.971 1.425", "Si -1.495 1.994 0.653", "H 1.566 -2.056 0.354", "H -1.124 -2.294 2.315", "H -0.524 -3.727 0.468", "H -1.836 -1.725 0.099", "H 1.613 1.810 -0.951", "H 1.922 -1.033 -2.667", "H 1.054 1.072 -3.465", "H -0.410 -0.544 -2.410", "H -0.460 0.817 2.426", "H -0.924 3.302 0.241", "H -2.584 2.236 1.629", "H -2.053 1.347 -0.560"], "the reactants' complex": ["F -1.029 1.708 -3.041", "Si -0.590 1.079 -1.597", "N 1.107 0.871 -1.744", "Si 2.097 1.046 -3.158", "N -0.934 2.111 -0.292", "Si -2.313 2.119 0.765", "N -1.553 -0.317 -1.480", "Si -2.573 -1.078 -2.645", "O 3.034 -1.810 1.029", "O -1.377 -1.608 3.284", "P -0.294 -1.388 2.270", "O 1.013 -2.164 2.794", "O 0.091 0.163 2.338", "O -0.580 -1.802 0.847", "O 2.306 0.820 0.980", "O 1.338 -2.097 -1.020", "O -2.543 0.494 4.553", "H 1.612 0.962 -0.850", "H 1.470 0.322 -4.290", "H 3.429 0.462 -2.868", "H 2.292 2.461 -3.574", "H -0.246 2.842 -0.105", "H -2.720 0.746 1.132", "H -1.950 2.883 1.983", "H -3.493 2.781 0.144", "H -1.365 -0.871 -0.630", "H -3.637 -0.156 -3.120", "H -3.202 -2.255 -1.999", "H -1.835 -1.544 -3.851", "H 2.557 -2.010 0.178", "H 3.871 -2.298 1.013", "H 1.796 -2.098 2.182", "H 0.885 0.435 1.797", "H 2.872 1.458 1.439", "H 2.776 -0.046 1.028", "H 0.611 -2.059 -0.343", "H 1.312 -1.202 -1.413", "H -2.132 1.292 4.191", "H -2.100 -0.251 4.073"], "saddle 1": ["F -1.849 0.901 -2.304", "Si -0.846 1.237 -1.053", "N -1.731 2.381 -0.150", "Si -3.381 2.869 -0.337", "N -0.713 -0.348 -0.351", "Si -1.875 -1.635 -0.581", "N 0.580 1.823 -1.776", "Si 1.309 1.409 -3.290", "O 0.718 -1.501 2.759", "O 2.427 -0.442 1.012", "P 2.919 -1.236 -0.183", "O 1.721 -1.359 -1.242", "O 3.195 -2.753 0.259", "O 4.151 -0.754 -0.876", "O 0.861 1.807 1.188", "O 1.072 -3.879 1.433", "O -0.961 0.677 3.050", "H -1.221 2.833 0.608", "H -4.283 1.692 -0.419", "H -3.744 3.687 0.845", "H -3.607 3.681 -1.562", "H -0.361 -0.319 0.608", "H -1.513 -2.729 0.350", "H -3.272 -1.213 -0.304", "H -1.802 -2.123 -1.977", "H 1.113 2.465 -1.188", "H 1.125 2.477 -4.311", "H 2.768 1.202 -3.129", "H 0.672 0.173 -3.801", "H 1.392 -1.094 2.142", "H 1.173 -1.600 3.609", "H 0.846 -0.989 -0.931", "H 2.403 -3.206 0.673", "H 1.487 1.052 1.088", "H 0.265 1.530 1.916", "H 0.805 -3.088 1.962", "H 0.348 -4.013 0.801", "H -1.738 0.549 2.485", "H -0.451 -0.165 2.975"], "intermediate 1": ["F -1.496 0.386 -1.666", "Si -0.279 0.642 -0.463", "N -1.243 1.861 0.327", "Si -2.661 2.609 -0.347", "N -0.438 -1.031 0.052", "Si -1.832 -2.011 -0.327", "N 0.891 1.086 -1.696", "Si 0.471 1.352 -3.370", "O 1.720 -1.981 2.774", "O 2.965 -0.879 0.582", "P 3.070 -1.725 -0.678", "O 3.022 -0.740 -1.943", "O 1.730 -2.599 -0.797", "O 4.243 -2.628 -0.827", "O 1.097 0.919 0.832", "O 0.418 0.388 3.293", "O -2.287 0.548 2.732", "H -0.739 2.461 0.982", "H -3.788 1.650 -0.434", "H -3.047 3.704 0.580", "H -2.452 3.202 -1.692", "H -0.078 -1.213 0.990", "H -1.732 -3.224 0.525", "H -3.129 -1.353 -0.032", "H -1.823 -2.435 -1.746", "H 1.607 1.732 -1.356", "H -0.600 2.354 -3.586", "H 1.702 1.853 -4.035", "H 0.076 0.079 -4.016", "H 1.178 -2.718 2.455", "H 2.192 -1.646 1.971", "H 2.250 -0.108 -1.889", "H 0.919 -2.062 -0.561", "H 1.873 0.276 0.718", "H 0.816 0.804 1.802", "H -0.562 0.312 3.223", "H 0.774 -0.531 3.234", "H -2.794 -0.254 2.535", "H -2.034 0.917 1.854"], "saddle 2": ["F -1.357 1.031 -1.514", "Si -0.157 0.826 -0.219", "N -1.138 1.855 0.805", "Si -2.522 2.775 0.306", "N -0.538 -0.912 -0.231", "Si -1.869 -1.587 -1.136", "N 1.047 1.459 -1.352", "Si 0.633 2.297 -2.826", "O 0.341 -0.813 3.208", "O 3.144 -0.593 0.349", "P 2.989 -1.527 -0.886", "O 2.683 -0.603 -2.139", "O 1.671 -2.388 -0.663", "O 4.153 -2.402 -1.135", "O 1.123 0.630 1.015", "O 1.056 -3.242 2.030", "O -2.306 -0.088 2.676", "H -0.652 2.232 1.619", "H -3.662 1.900 -0.062", "H -2.935 3.592 1.479", "H -2.275 3.710 -0.820", "H -0.464 -1.322 0.704", "H -1.949 -3.022 -0.748", "H -3.192 -0.982 -0.843", "H -1.608 -1.523 -2.591", "H 1.858 1.865 -0.881", "H -0.331 3.411 -2.659", "H 1.903 2.882 -3.337", "H 0.121 1.361 -3.854", "H 0.556 -1.699 2.834", "H -0.630 -0.702 3.096", "H 2.039 0.150 -1.924", "H 0.817 -1.822 -0.596", "H 2.248 -0.034 0.660", "H 0.837 0.183 1.852", "H 1.810 -3.659 2.475", "H 1.379 -3.036 1.130", "H -2.833 -0.743 2.195", "H -1.991 0.540 1.985"], "intermediate 2": ["F -1.454 0.976 -1.588", "Si -0.280 0.930 -0.261", "N -1.182 2.187 0.527", "Si -2.665 2.884 -0.006", "N -0.683 -0.762 -0.043", "Si -1.412 -1.762 -1.255", "N 0.984 1.322 -1.451", "Si 0.634 1.945 -3.042", "O 0.172 -0.684 3.250", "O 3.027 -0.586 0.669", "P 3.019 -1.626 -0.508", "O 2.473 -0.909 -1.801", "O 1.940 -2.719 -0.162", "O 4.368 -2.190 -0.748", "O 0.937 0.818 1.079", "O 1.202 -2.993 2.288", "O -2.460 -0.752 2.215", "H -0.870 2.477 1.452", "H -3.775 1.905 -0.153", "H -3.082 3.864 1.036", "H -2.556 3.624 -1.290", "H -1.957 -0.690 1.364", "H -1.292 -3.169 -0.786", "H -2.856 -1.473 -1.429", "H -0.763 -1.678 -2.589", "H 1.803 1.769 -1.032", "H -0.281 3.113 -3.059", "H 1.933 2.394 -3.614", "H 0.090 0.891 -3.929", "H 0.800 -2.160 2.663", "H 0.483 -0.081 2.531", "H 1.842 -0.111 -1.672", "H -0.062 -1.278 0.578", "H 2.168 -0.039 0.842", "H 1.282 1.674 1.373", "H 0.503 -3.663 2.343", "H 1.666 -2.818 0.819", "H -0.795 -0.735 3.087", "H -2.902 0.106 2.302"], "saddle 3": ["F -1.341 1.032 -1.495", "Si -0.130 0.853 -0.197", "N -1.149 1.849 0.817", "Si -2.542 2.749 0.303", "N -0.506 -0.917 -0.208", "Si -1.824 -1.578 -1.174", "N 1.053 1.465 -1.355", "Si 0.629 2.292 -2.832", "O 0.355 -0.810 3.221", "O 3.220 -0.616 0.328", "P 2.929 -1.577 -0.886", "O 2.663 -0.642 -2.145", "O 1.580 -2.308 -0.587", "O 4.056 -2.498 -1.151", "O 1.137 0.661 1.015", "O 1.069 -3.232 2.036", "O -2.304 -0.126 2.669", "H -0.683 2.224 1.645", "H -3.667 1.860 -0.074", "H -2.975 3.560 1.473", "H -2.294 3.688 -0.819", "H -0.571 -1.253 0.759", "H -1.906 -3.019 -0.814", "H -3.143 -0.969 -0.889", "H -1.497 -1.479 -2.612", "H 1.887 1.848 -0.905", "H -0.333 3.408 -2.664", "H 1.896 2.873 -3.354", "H 0.109 1.353 -3.852", "H 0.578 -1.694 2.846", "H -0.615 -0.708 3.102", "H 2.028 0.116 -1.940", "H 0.659 -1.663 -0.483", "H 2.393 -0.067 0.642", "H 0.859 0.209 1.848", "H 1.856 -3.629 2.440", "H 1.347 -2.990 1.126", "H -2.823 -0.782 2.180", "H -2.001 0.517 1.987"], "intermediate 3": ["F 2.716 0.074 0.922", "Si 1.130 0.724 0.690", "N -0.730 1.405 0.525", "Si -1.462 2.195 1.967", "N 1.775 2.326 0.601", "Si 3.434 2.774 0.790", "N 0.915 -0.252 -0.754", "Si 2.229 -1.013 -1.610", "O -1.353 -1.615 3.405", "O -2.436 -0.726 -0.279", "P -2.167 -2.181 0.044", "O -0.584 -2.400 0.131", "O -2.631 -3.110 -1.172", "O -2.796 -2.736 1.287", "O 0.612 0.081 2.161", "O -1.357 -2.429 -3.415", "O -1.570 0.174 -2.656", "H -0.783 2.030 -0.289", "H -2.467 3.163 1.469", "H -0.417 2.908 2.724", "H -2.119 1.152 2.773", "H 1.149 3.105 0.414", "H 4.330 2.195 -0.244", "H 3.992 2.409 2.118", "H 3.494 4.255 0.663", "H 0.183 0.066 -1.394", "H 2.764 -2.170 -0.854", "H 3.350 -0.098 -1.938", "H 1.660 -1.518 -2.888", "H -0.748 -1.020 2.918", "H -1.895 -2.037 2.701", "H -0.038 -1.620 -0.191", "H -2.160 -2.897 -2.034", "H -1.343 0.598 0.269", "H 1.327 -0.331 2.668", "H -1.379 -1.449 -3.271", "H -0.419 -2.668 -3.352", "H -1.991 -0.103 -1.799", "H -2.216 0.741 -3.101"], "intermediate 4": ["F 1.942 -1.514 -1.607", "Si 1.074 -0.056 -1.290", "N 1.173 0.391 -2.954", "Si 1.998 -0.472 -4.206", "N -0.278 -0.973 -0.651", "Si -0.591 -2.632 -1.103", "N 0.172 1.655 -0.823", "Si 1.169 3.157 -0.813", "O 2.257 0.445 -0.182", "O -0.638 1.317 1.886", "P 0.234 0.395 2.708", "O 1.772 0.775 2.460", "O 0.087 -1.096 2.117", "O 0.017 0.334 4.185", "O -2.878 0.351 0.722", "O -2.564 -0.495 4.852", "O -2.721 -1.890 2.366", "H 0.709 1.240 -3.270", "H 3.451 -0.635 -3.939", "H 1.849 0.333 -5.447", "H 1.438 -1.822 -4.470", "H -1.147 -0.453 -0.509", "H 0.307 -3.565 -0.384", "H -0.465 -2.880 -2.561", "H -1.990 -2.923 -0.703", "H -0.654 1.772 -1.420", "H 2.193 3.073 -1.871", "H 0.254 4.290 -1.082", "H 1.769 3.289 0.526", "H 2.017 0.730 1.497", "H 3.035 -0.132 -0.165", "H -0.206 1.546 0.145", "H 0.006 -1.100 1.116", "H -3.608 0.977 0.831", "H -2.102 0.766 1.182", "H -2.755 -1.012 4.041", "H -1.651 -0.165 4.687", "H -1.745 -1.887 2.364", "H -2.930 -1.137 1.766"], "saddle 4": ["F -2.422 -1.287 -1.260", "Si -1.271 -0.231 -0.714", "N -1.776 1.146 -1.593", "Si -3.068 1.244 -2.748", "N 0.105 -1.169 -1.185", "Si 0.132 -2.199 -2.600", "N 0.634 1.421 0.086", "Si 1.628 2.166 -1.142", "O -1.579 -0.242 0.896", "O -0.518 -1.861 2.739", "P 0.992 -2.176 2.298", "O 0.851 -2.940 0.891", "O 1.712 -0.863 2.053", "O 1.570 -3.130 3.286", "O -1.392 1.884 2.448", "O 1.013 1.283 3.535", "O 3.063 -0.599 -0.295", "H -1.326 2.033 -1.386", "H -3.061 2.625 -3.288", "H -2.882 0.285 -3.866", "H -4.401 0.975 -2.149", "H 1.021 -0.743 -1.015", "H -0.485 -1.552 -3.785", "H -0.585 -3.469 -2.339", "H 1.556 -2.489 -2.889", "H 0.124 2.098 0.657", "H 2.970 2.588 -0.667", "H 0.881 3.369 -1.588", "H 1.795 1.256 -2.298", "H -0.983 -1.279 2.076", "H -1.546 0.603 1.434", "H 0.537 -2.345 0.156", "H 1.094 0.771 0.728", "H -0.550 1.689 2.940", "H -2.092 1.894 3.118", "H 1.288 0.471 3.031", "H 1.004 1.012 4.465", "H 2.649 -0.765 0.587", "H 3.320 -1.476 -0.615"], "the products' complex": ["F 1.771 2.221 1.427", "Si 1.830 0.670 0.908", "N 2.293 -0.321 2.231", "Si 1.296 -1.451 3.081", "N 3.049 0.753 -0.318", "Si 3.776 -0.610 -1.120", "N -1.676 -1.440 0.617", "Si -2.808 -1.188 2.016", "O 0.400 0.219 0.378", "O -1.098 1.503 -2.642", "P -1.203 -0.102 -2.739", "O -2.398 -0.558 -1.919", "O 0.134 -0.631 -2.046", "O -1.170 -0.480 -4.183", "O 1.699 2.327 -2.527", "O -3.890 1.024 -0.341", "O -1.366 2.208 -0.112", "H 3.251 -0.231 2.571", "H 2.074 -1.992 4.222", "H 0.858 -2.581 2.219", "H 0.057 -0.809 3.597", "H 3.652 1.578 -0.255", "H 3.987 -0.323 -2.561", "H 2.852 -1.758 -0.972", "H 5.093 -0.971 -0.532", "H -0.797 -0.833 0.676", "H -2.685 0.227 2.404", "H -4.161 -1.544 1.552", "H -2.343 -2.098 3.080", "H -1.362 -2.415 0.533", "H -0.744 1.487 0.176", "H -2.075 -1.175 -0.324", "H 0.279 -0.285 -1.096", "H 2.068 1.755 -1.823", "H 0.772 2.036 -2.621", "H -3.433 0.476 -1.030", "H -4.477 1.617 -0.831", "H -1.233 1.851 -1.703", "H -2.272 1.845 0.006"], "saddle 5": ["F -1.558 1.314 -1.429", "Si -0.298 1.131 -0.242", "N -1.175 2.105 0.875", "Si -2.740 2.802 0.646", "N -0.589 -0.651 -0.201", "Si -1.889 -1.377 -1.165", "N 0.868 1.707 -1.409", "Si 0.424 2.523 -2.886", "O 0.409 0.082 3.374", "O 3.073 -0.391 0.193", "P 2.808 -1.349 -0.965", "O 2.590 -0.443 -2.293", "O 1.423 -2.056 -0.739", "O 3.887 -2.337 -1.278", "O 1.090 0.943 0.999", "O 1.031 -3.737 1.359", "O -0.849 -2.106 2.436", "H -0.727 2.324 1.763", "H -3.798 1.789 0.402", "H -3.076 3.522 1.904", "H -2.796 3.784 -0.467", "H -0.693 -0.970 0.776", "H -1.586 -1.207 -2.601", "H -1.871 -2.825 -0.838", "H -3.224 -0.839 -0.830", "H 1.737 2.058 -1.001", "H -0.513 3.658 -2.696", "H 1.686 3.067 -3.454", "H -0.159 1.581 -3.869", "H -0.052 -0.767 3.146", "H 1.179 -0.175 3.903", "H 1.955 0.293 -2.105", "H 0.482 -1.337 -0.501", "H 1.923 0.397 0.693", "H 0.849 0.626 1.927", "H 0.715 -4.583 1.007", "H 1.229 -3.182 0.562", "H -1.548 -2.582 2.907", "H -0.217 -2.795 2.102"], "intermediate 5": ["F -1.819 -0.498 2.132", "Si -0.333 -0.074 1.405", "N 0.589 -0.725 2.701", "Si 2.303 -0.893 2.887", "N -0.881 1.529 1.126", "Si -2.422 2.189 1.553", "N -0.698 -1.295 0.047", "Si -0.460 -3.049 0.429", "O -2.973 -0.429 -1.358", "O -1.252 1.088 -2.725", "P 0.255 1.191 -2.651", "O 0.721 1.073 -4.214", "O 0.910 -0.022 -1.939", "O 0.791 2.502 -2.101", "O 1.296 0.274 0.507", "O 2.111 2.724 0.181", "O 0.939 -2.514 -3.017", "H 0.038 -1.049 3.494", "H 3.028 0.402 2.828", "H 2.519 -1.478 4.237", "H 2.917 -1.804 1.890", "H -0.272 2.167 0.619", "H -3.559 1.514 0.873", "H -2.412 3.610 1.121", "H -2.689 2.149 3.013", "H -0.151 -1.053 -0.805", "H -1.167 -3.338 1.690", "H 0.992 -3.271 0.542", "H -1.041 -3.808 -0.696", "H -3.515 0.177 -0.831", "H -2.345 0.158 -1.866", "H 1.682 1.153 -4.326", "H -1.680 -1.117 -0.277", "H 1.685 1.204 0.580", "H 1.236 0.151 -0.529", "H 1.670 2.688 -0.721", "H 3.061 2.799 0.008", "H 0.923 -1.588 -2.668", "H 0.006 -2.741 -3.142"]}, "run_times": ["search by a learned potential (OrbMol-v2) plus a model of solvation (39 atoms): 1,124 s on 32 vCPUs (AMD EPYC).", "convergence of saddles, with the descents to their ends, by B3LYP-D4 in C-PCM water, in PySCF, 10 runs (39 atoms): 856 to 3,236 s each on 16 vCPUs (AMD EPYC).", "relaxation of the lowest candidates by B3LYP-D4 in C-PCM water, in PySCF, 9 runs (39 atoms): 276 to 1,243 s each on 16 vCPUs (AMD EPYC, Intel Xeon).", "vibrations by B3LYP-D4 in C-PCM water, in PySCF, 24 runs (39 atoms): 878 to 2,066 s each on 32 vCPUs (AMD EPYC, Intel Xeon).", "def2-TZVPD single points in PySCF, in four functionals in SMD water, and in ωB97M-V also in C-PCM and a vacuum, 12 runs (39 atoms): 846 to 1,143 s each on 16 vCPUs (AMD EPYC, Intel Xeon).", "search by a learned potential (OrbMol-v2) plus a model of solvation, 3 runs (16 to 20 atoms): 163 to 856 s each on 16 vCPUs (AMD EPYC, Intel Xeon).", "relaxation of the lowest candidates by B3LYP-D4 in C-PCM water, in PySCF, 2 runs (19 to 20 atoms): 188 to 279 s each on 8 vCPUs (AMD EPYC).", "vibrations by B3LYP-D4 in C-PCM water, in PySCF, 3 runs (16 to 20 atoms): 175 to 279 s each on 16 vCPUs (AMD EPYC).", "search by a learned potential (OrbMol-v2) plus a model of solvation, 2 runs (3 to 7 atoms): 10 to 22 s each on 4 vCPUs (AMD EPYC).", "relaxation of the lowest candidates by B3LYP-D4 in C-PCM water, in PySCF, 3 runs (3 to 16 atoms): 17 to 262 s each on 4 vCPUs (AMD EPYC, Intel Xeon).", "vibrations by B3LYP-D4 in C-PCM water, in PySCF, 2 runs (3 to 7 atoms): 7 to 32 s each on 4 vCPUs (AMD EPYC).", "ωB97M-V/def2-QZVPPD single point in SMD water, in PySCF, 12 runs (39 atoms): 298 to 591 s each on 60 vCPUs (AMD EPYC, Intel Xeon).", "def2-TZVPD single points in PySCF, in four functionals in SMD water, and in ωB97M-V also in C-PCM and a vacuum, 5 runs (3 to 20 atoms): 18 to 386 s each on 4 vCPUs (AMD EPYC).", "ωB97M-V/def2-QZVPPD single point in SMD water, in PySCF, 2 runs (19 to 20 atoms): 160 to 286 s each on 8 vCPUs (AMD EPYC, Intel Xeon)."]}